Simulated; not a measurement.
{"formula": "Ni15Al4Sn", "space_group": "P4/mmm", "property": "magnetocrystalline anisotropy and orbital moments", "method": {"name": "r²SCAN with spin–orbit coupling, in the projected form, by second variation, summed by tetrahedra, without the spins' canting", "program": "dft", "known_error": "On 20 ferromagnetic metals in our tests, given their measured structures and orders, it had the measured easy direction for 16 and the anisotropy constant within a factor of two for 10, but another order can reverse its sign. r²SCAN has no unique form for spins that can tilt. On 60 random magnets with small cells, in the DFT code but with smearing, older PAW data and coarser k-meshes, the spin–orbit part in its multicollinear form, which we trust less, differed from the projected form's by a median of 21%, and had the other sign for 6."}, "notes": ["These values belong to the calculated collinear order, which may well not be the real one, and another order would have others.", "The anisotropy is for 0 K, and includes the dipolar energy. We haven't tested the orbital moments against measurements.", "An element's sites are numbered as they come in the structure."], "caution": "Some of these results are doubtful; see the notes after them.", "values": {"anisotropy_constant_MJ_per_m3": -0.034, "anisotropy_energy_meV_per_magnetic_atom": -0.0035, "easy_plane_at_right_angles_to": "c", "direction_is_clear_of_the_k_point_error": false, "spin_magnetisation_T": 0.2, "orbital_moments_μB": {"spins along c": {"Ni1": 0.0, "Ni2": 0.021, "Ni3": 0.02, "Ni4": 0.018, "Ni5": 0.018, "Ni6": 0.023}, "spins along a": {"Ni1": 0.004, "Ni2": 0.018, "Ni3": 0.026, "Ni4": 0.022, "Ni5": 0.014, "Ni6": 0.02}}}, "structure": {"cell": {"a": 3.569, "c": 17.721}, "sites": [["Ni", "1a", 0, 0, 0], ["Ni", "2e", 0, 0.5, 0.5], ["Ni", "2g", 0, 0, 0.2056], ["Ni", "2g", 0, 0, 0.402], ["Ni", "4i", 0, 0.5, 0.1085], ["Ni", "4i", 0, 0.5, 0.304], ["Al", "2h", 0.5, 0.5, 0.2062], ["Al", "2h", 0.5, 0.5, 0.4021], ["Sn", "1c", 0.5, 0.5, 0]], "relaxed_in": "r²SCAN", "starting_structure": "a calculated one from the Materials Project"}, "ground_state": {"method": "r²SCAN", "program": "dft", "energy_above_hull_meV_per_atom": 8, "magnetic_order": "ferromagnetic", "kind_of_order_is_decided_in_this_method": false}, "notes_on_the_results": {"notes": ["Spin–orbit coupling is added to the collinear state by second variation. In r²SCAN the spin moments within atomic spheres are Ni1 0.06, Ni2 0.35, Ni3 0.41, Ni4 0.37, Ni5 0.25, Ni6 0.38, Al1 −0.03, Al2 −0.03 μB.", "The spins come out lying in the plane at right angles to c. Along c they cost 0.0035 meV per magnetic atom more, so K = −0.0344 MJ/m³, to within about 0.0223 from the k-points and how they are summed. K is too near its error, so which direction is easier isn't settled.", "In meV per magnetic atom, the energy along a less that along c is made of −0.0019 from spin–orbit coupling in second variation with smearing, −0.0015 from removing the smearing and −0.0001 from the dipolar fields between the atoms (without a sample's shape). Half the change in each element's spin–orbit energy is Ni −0.0005, Al −0.0001, Sn −0.0014. That splits what two elements cause together equally between them, and would add up to the first part if second order were exact. The shares leave out what removing the smearing adds, so they are at best a rough guide to which element causes the anisotropy.", "Orbital moments are means over a site's atoms, projected on orthogonalised (Löwdin) atomic orbitals, in second variation, and positive where parallel to the atom's spin.", "The anisotropy field 2|K|/M would be 0.43 T, but no field, magnetic hardness or energy product is given as a value, since K's sign isn't settled.", "The dipolar part is summed over the spin density of the run without spin–orbit coupling. It leaves out each atom's field on itself, taking an atom to be all the points that lie nearest to it.", "In its projected form, r²SCAN sees the spin density only along the direction that is being tested, so a tilt of the spins away from that direction has no exchange field. Symmetry lets the spins cant when they lie along some of these directions. The projected form leaves out the energy of that canting, which can exceed the whole anisotropy, and reverse its sign.", "The finest k-mesh has 2,904 points. The directions' energies are summed on it by tetrahedra, which have no smearing but converge more slowly with the k-mesh. The density, the spin and orbital moments and the elements' shares have a Gaussian smearing of 0.1 eV. The PAW data and the cutoff, of 528 eV, are the defaults of the DFT code.", "The remaining notes are on the crystal's structure and ground state.", "The magnetic order is undecided, since the lowest states are too close to rank with confidence. DFT often gives a metal weak moments that the real one lacks, so this one's may not be real."]}, "run_times": {"this_property": ["r²SCAN single point (20 atoms, 363 k-points, spin-polarised): 39 s on 8 vCPUs (Intel Xeon).", "NumPy and SciPy, dipolar sum over the spin density: 10 s on 8 vCPUs (Intel Xeon).", "r²SCAN single point with force-theorem magnetic anisotropy, continued from the converged state (20 atoms, 363 k-points, 2,904-point k-mesh for the non-self-consistent bands, spin-polarised): 8.0 min on 8 vCPUs (Intel Xeon).", "Together these used 71 vCPU-minutes."]}}